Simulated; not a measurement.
{"formula": "Ca4Al2Si2O11", "space_group": "C2", "property": "point defect", "of": {"defect": "Mg on Al's site"}, "method": {"name": "r²SCAN supercell at one k-point, searched from several starting structures in PBEsol, corrected for its size, and set against HSE06's band edges", "program": "VASP 6.6.1, with our DFT code for the band edges and the permittivity, and pydefect 0.10.1 for the correction", "known_error": "Twenty-four acceptors' levels were 0.26 eV from measured ones on average, and mostly too deep, and localised holes were up to 0.8 eV too deep; formation energies were 0.5 eV off for Schottky and Frenkel pairs, nearly all in halides, and a like calculation of neutral oxygen vacancies was 0.8 eV off."}, "notes": ["Charges from +1 to −1 were calculated, in a supercell of 76 atoms whose images lie 10.4 Å apart. There, at one mean-value k-point, away from Γ, VASP relaxed ten defect structures with PBEsol, and then, with r²SCAN, the best at each charge that the defect held. A relaxation stops, often at its first step in the second functional, once it is predicted to gain under 4 meV more in the first or 8 meV in the second, and that gain is counted. One that runs out of steps may have up to 50 meV left. The size correction (after Kumagai and Oba) uses a static permittivity of 11.6 to 19.1 by axis.", "The remaining notes are on the crystal's structure and ground state.", "The gap in r²SCAN is typically 20 to 30% too narrow, by our tests."], "caution": "Some of these results are doubtful; see the notes after them.", "values": {"host_band_gap_eV": 6.57, "stable_charges": [0, -1], "further_charges_may_be_stable": true, "transition_levels": [{"charges": "0/-1", "above_valence_band_eV": 1.46, "below_conduction_band_eV": 5.11, "kind": "hole localised at the defect"}], "formation_energy_with_fermi_level_at_valence_band_top_eV": {"+1": 1.5, "0": 1.39, "-1": 2.86}, "formation_energy_with_fermi_level_in_mid_gap_eV": -0.43, "growth_for_these_energies": {"favours_the_defect": "most", "chemical_potentials_from_elements_at_0_K_eV": {"Mg": -5.11, "Al": -6.64}, "in_equilibrium_with": ["the phases into which the crystal would decompose, in its place", "O₂ gas at 1000 K and 1 bar", "solid Ca₂SiO₄ from the Materials Project", "solid Ca₂Al₂SiO₇ from the Materials Project", "solid MgAl₂O₄ from the Materials Project"]}, "unpaired_electrons": {"0": 1, "-1": 0}, "capture_of_a_carrier": {"charge_before": 0, "captures": "electron", "zero_phonon_line_eV": 5.11, "relaxation_energy_eV": 1.37, "mean_phonon_energy_meV": 66, "huang_rhys_factor": 20.6, "classical_barrier_to_nonradiative_capture_eV": 2.54, "emission_peak_if_radiative_eV": 3.74, "emission_width_at_300_K_eV": 0.77}}, "structure": {"cell": {"a": 9.146, "b": 5.206, "c": 9.125, "beta": 109.52}, "sites": [["Ca", "2a", 0, 0, 0], ["Ca", "2b", 0, 0.5685, 0.5], ["Ca", "4c", 0.2382, 0.5061, 0.2215], ["Al", "4c", 0.1277, 0.507, 0.8793], ["Si", "4c", 0.1095, 0.0157, 0.3389], ["O", "2a", 0, 0.5334, 0], ["O", "4c", 0.0163, 0.7931, 0.7535], ["O", "4c", 0.0203, 0.2893, 0.2812], ["O", "4c", 0.1662, 0.9541, 0.5193], ["O", "4c", 0.2249, 0.2251, 0.9906], ["O", "4c", 0.2483, 0.9957, 0.2622]], "relaxed_in": "r²SCAN", "starting_structure": "a calculated one from the Materials Cloud three-dimensional crystals database, as copied in the data set Massive Atomic Diversity"}, "ground_state": {"method": "r²SCAN", "program": "our DFT code", "energy_above_hull_meV_per_atom": 34, "magnetic_order": "none"}, "notes_on_the_results": {"notes": ["Aligned by the mean electrostatic potential, HSE06's valence-band top lies 0.82 eV below r²SCAN's, and its conduction-band bottom 0.19 eV above r²SCAN's, whose gap is 5.56 eV with the supercell's settings. Unless it is said below, a deep level stays put while those edges move, so its depth changes by that edge's shift.", "At the level (0/−1) the hole is localised on a pair of O that were 2.60 Å apart. Its energy is taken from the orbital that it empties, in the distorted cell with that orbital filled, since r²SCAN would spread it out, and moves with the valence-band top from r²SCAN to HSE06. It isn't known whether the defect can turn positive, since no starting structure put a second hole into the first one's distortion.", "At a charge of −1, it has 6 O at 1.95 to 2.05 Å, where Al had 6 O at 1.84 to 1.98 Å. At a charge of 0 the defect has the localised hole. It is shared by two O, which close from 2.60 to 2.35 Å and hold 47% and 35% of its orbital.", "At a charge of +1 it or the atoms near it can rearrange, but the best such structure that was found misses being stable by 0.11 eV where it comes nearest: it has 6 O at 1.90 to 2.05 Å, where Al had 6 O at 1.84 to 1.98 Å, and one O atom has moved 1.2 Å off its site, and two O have formed a bond of 1.51 Å.", "These energies put the crystal 34 meV per atom above its competing phases of other formulas, so it is taken as level with them, which narrows the chemical potentials' range or fixes them.", "At a charge of 0 the defect can capture an electron from the conduction-band bottom, which frees 5.11 eV. The atoms then move, by 2.0 amu^½ Å in mass-weighted distance, and give 1.37 eV to phonons, so the emission peaks at 3.74 eV. Of that relaxation, 0.49 eV is the correction for the cell's size, mostly for the ions' polarisation beyond it. The motion and its forces are only those within the cell. By the forces that set off that motion, the phonons' mean energy is 66 meV, and so the Huang–Rhys factor is 21. That makes the band 0.71 eV wide at half its height in the cold, and 0.77 eV at 300 K. The two states' parabolas cross 2.5 eV up, which is the classical barrier to capture without light. Any error in HSE06's gap passes into these energies. Stiff modes rule the phonons' mean energy, so the Huang–Rhys factor is a lower bound. The electron is taken from its band's edge, though by this method it first traps itself in this crystal, by 0.67 eV, which would lower the zero-phonon line by as much. In our tests in GaN, this method's emission peaks were 0.15 to 0.9 eV too low.", "By this method a hole also traps itself in the perfect crystal, by 0.83 eV, so no more than the rest of its depth binds it to the defect.", "O₂ is taken as no richer than at 1000 K and 1 bar, and all else is at 0 K. With the Fermi level less than 3.71 eV below the conduction-band bottom its energy is below zero, so it would form until it had pushed the Fermi level back.", "Only the nearest neighbours are listed, so longer bonds may be left out. HSE06 often makes so wide a gap too narrow, by a few tenths of an eV or, in the widest, by over 2 eV, so levels may lie further from one edge or both than is given, and one just inside the true gap may be missed. The edges' error also passes into the formation energies of charged states, and of those with a shallow or localised carrier."]}, "run_times": {"this_property": ["Our DFT code, r²SCAN single point (19 atoms, 64 k-points): 16 s on 4 vCPUs (AMD EPYC).", "Our DFT code, HSE06 single point with band energies (19 atoms, 24 k-points, bands at 1 k-point): 52 s on 16 vCPUs (AMD EPYC).", "Our DFT code, r²SCAN single point with band energies (19 atoms, 98 k-points, bands at 4 k-points): 20 s on 4 vCPUs (AMD EPYC).", "Our DFT code, r²SCAN DFPT Γ-point phonons, permittivity and Born charges with their ground state (19 atoms, 64 k-points, further k-points of its own for the field's response): 36 s on 16 vCPUs (AMD EPYC).", "pydefect, finite-size charge corrections, 17 runs: 2 to 5 s each on 4 vCPUs, summing to 54 s.", "Its runs, timed or not, include those on the perfect crystal, and any on an element, but not those behind its hull of competing phases."]}}